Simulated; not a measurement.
{"formula": "Ca2PdScO6", "space_group": "P2_1/c", "property": "plasma frequency and Fermi velocity", "method": {"name": "r²SCAN", "program": "The DFT code and BoltzTraP2 26.3.1", "known_error": "In our tests on 28 metals, its plasma frequencies missed the measured ones by 13% in the median and were mostly too high, most of all in the magnets Fe and FeSn, at 1.7 and 2.6 times the measured."}, "notes": ["BoltzTraP2 interpolated the bands from 650 irreducible k-points. The sums over the Fermi surface are at 300 K, without spin–orbit coupling. The plasma frequency is Drude's, unscreened. All electrons are taken to have one mean free path λ, which isn't calculated. Correlations that make electrons heavier are left out.", "These are the figures of the magnetic order that is given, and can change much with that order.", "The remaining notes are on the crystal's structure and ground state.", "Without a U, r²SCAN can turn an insulating oxide or halide with moments into a metal.", "r²SCAN can give a metal moments that are too large, or that the real one lacks, and can choose the wrong order."], "structure": {"cell": {"a": 5.443, "b": 5.607, "c": 9.448, "beta": 124.8}, "sites": [["Ca", "4e", 0.2357, 0.0559, 0.75], ["Pd", "2a", 0, 0, 0], ["Sc", "2d", 0.5, 0, 0.5], ["O", "4e", 0.1408, 0.2094, 0.449], ["O", "4e", 0.2426, 0.6977, 0.45], ["O", "4e", 0.3394, 0.0299, 0.2431]], "relaxed_in": "r²SCAN", "starting_structure": "a calculated one from the Alexandria database"}, "values": {"plasma_frequency_eV": 1.04, "rms_fermi_velocity_1e5_m_per_s": 0.98, "resistivity_times_mean_free_path_1e-16_ohm_m2": 51.2, "lowest_plasma_frequency_eV": 0.93, "highest_plasma_frequency_eV": 1.14, "resistivity_times_mean_free_path_along_best_axis_1e-16_ohm_m2": 44.7, "resistivity_times_mean_free_path_along_worst_axis_1e-16_ohm_m2": 62.1, "spin_polarisation_of_current_percent": -100}, "ground_state": {"method": "r²SCAN", "program": "dft", "energy_above_hull_meV_per_atom": 58, "magnetic_order": "ferromagnetic"}, "notes_on_the_results": {"notes": ["The plasma frequency is 1.14 eV along b, 1.02 at 7° from a and 0.93 at 7° from the normal to the ab plane, with a root mean square of 1.04.", "The resistivity times λ is 44.7 × 10⁻¹⁶ Ω m² along b, 49.6 at 11° from a and 62.1 at 11° from the normal to the ab plane, with a harmonic mean of 51.2.", "The mean plasma frequency is 0.05 eV for the majority spin and 1.03 eV for the minority spin, which add in squares. In these sums the two spins have 0.00 and 0.50 states per eV and atom. With one relaxation time, the current's spin polarisation is 100%, in favour of the minority spin."]}, "run_times": {"this_property": ["r²SCAN single point with band energies, 6 runs (20 atoms, 480 k-points, spin-polarised): from 50 s (bands at 248 k-points) to 89 s (bands at 320 k-points) on 16 vCPUs (AMD EPYC), summing to 6.8 min.", "BoltzTraP2, band interpolation and Boltzmann transport, 3 runs (20 atoms, 12 bands): from 4 s (96 irreducible k-points) to 5 s (650 irreducible k-points) on 4 vCPUs (Intel Xeon), summing to 13 s.", "Together these used 1.8 vCPU-hours."]}}